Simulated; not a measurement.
{"formula": "ScMoF6", "space_group": "Fm-3m", "property": "orbital make-up of the electronic states", "method": {"name": "r²SCAN+U (U = 2.7 eV on Mo), with Löwdin's projections of the states", "program": "our DFT code", "known_error": "In our tests on eleven compounds of Cr to Ni, VASP's U, which acts on other orbitals than our DFT code's, gave the d states 1 to 9 points more of the valence edge, in one made the lowest empty state another band's, and moved the d states' centre up by up to 0.4 eV and the anion's p down by up to 0.6 in the five where those were compared, while another choice of orbitals often changes a share by 10 to 60% of itself."}, "notes": ["Our DFT code projects the states on free atoms' orbitals, made orthogonal by Löwdin's method, and our own script averages over energy, so counts and shares are approximate.", "A shell's centre is the mean energy of the middle 80% of its filled states, over all its element's atoms, and its marks are the means around their 10% and 90% points. Its count includes its share of the bonds, so a formally empty shell has one too.", "What a shell has below the lowest energy that is counted, as in the 2s bands of N, O and F, is left out, so its count can be short.", "Energies are from the valence-band top, and states are counted down to −12 eV. A shell may have gaps between its marks, so its centre is a mean and needn't be a level. Weight in a distant band can pull a mark far out, and the centre too.", "The U lowers the filled states of the shell that it acts on and raises the empty ones, so these figures depend on its size.", "The shares of the highest filled and the lowest empty state are means over any states that are degenerate with them. Those within 0.3 eV can differ, since a flatter band nearby can outweigh that state.", "The rest of the states lies in shells that aren't named, such as most elements' outer s, or in no orbital, as between the atoms. Most metals' empty p shells aren't projected on, so their neighbours' counts and shares take in part of that weight.", "The d shell of Sc is wide enough to take in part of the neighbours' states, so its weight in the filled states can be too high.", "The remaining notes are on the crystal's structure and ground state.", "The gap in r²SCAN+U may be too narrow, but a U on Mo or W can also open a gap in a crystal that is really a metal.", "r²SCAN+U can choose the wrong magnetic order, or give one to a crystal that really has none."], "structure": {"cell": {"a": 8.139}, "sites": [["Sc", "4a", 0, 0, 0], ["Mo", "4b", 0.5, 0.5, 0.5], ["F", "24e", 0.2471, 0, 0]], "relaxed_in": "r²SCAN+U (U = 2.7 eV on Mo)", "starting_structure": "a calculated one, made by putting other elements into a structure from the Materials Project or the Crystallography Open Database and relaxing it with the learned potential PET-OMat"}, "values": {"filled_shells": {"Sc 3d": {"electrons_per_atom": 1.0, "centre_eV": -5.13, "lower_mark_eV": -6.3, "upper_mark_eV": -3.2}, "Mo 4d": {"electrons_per_atom": 3.8, "centre_eV": -2.4, "lower_mark_eV": -6.0, "upper_mark_eV": -0.1}, "F 2p": {"electrons_per_atom": 5.6, "centre_eV": -4.44, "lower_mark_eV": -6.0, "upper_mark_eV": -3.4}}, "shares_within_0.3_eV_of_the_valence_band_top_percent": {"Mo 4d": 69, "F 2p": 28, "Sc 3d": 2, "the rest": 2}, "shares_within_0.3_eV_of_the_conduction_band_bottom_percent": {"Sc 3d": 63, "Mo 4d": 34, "F 2p": 3, "the rest": 1}, "shares_of_the_highest_filled_state_percent": {"Mo 4d": 67, "F 2p": 32, "the rest": 1}, "shares_of_the_lowest_empty_state_percent": {"Sc 3d": 60, "Mo 4d": 39}}, "ground_state": {"method": "r²SCAN+U", "program": "our DFT code", "energy_above_hull_meV_per_atom": 6, "magnetic_order": "antiferromagnetic"}, "run_times": {"this_property": ["Our DFT code, r²SCAN+U single point with density of states (16 atoms, 75 k-points, 700-point k-mesh for the density of states, spin-polarised): 26 s on 16 vCPUs (AMD EPYC)."]}}